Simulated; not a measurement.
{"formula": "LaPdAu", "space_group": "P-62m", "property": "electric field gradients and quadrupole couplings", "method": {"name": "r²SCAN", "program": "our DFT code", "known_error": "These runs use's own PAW data, which differ from the ground state's."}, "notes": ["The gradients are for atoms at rest. Vzz is the tensor's principal value of largest size. A coupling is the size of eQVzz/h, for the isotope's tabulated quadrupole moment Q (Stone, IAEA, INDC(NDS)-0833, 2021). A site's number counts its element's sites in the structure's order.", "Spin–orbit coupling is left out, which can move the gradients at and beside Au. In our tests it moved some heavy elements' by next to nothing, and Bi's in Bi₂Se₃ by over half."], "caution": "Some of these results are doubtful; see the notes after them.", "structure": {"cell": {"a": 7.786, "c": 3.862}, "sites": [["La", "3f", 0.3808, 0, 0], ["Pd", "1a", 0, 0, 0], ["Pd", "2d", "1/3", "2/3", 0.5], ["Au", "3g", 0.7265, 0, 0.5]], "relaxed_in": "r²SCAN", "starting_structure": "a guess, made by putting other elements into another crystal's structure, and relaxing or resizing it with learned potentials"}, "values": {"sites": {"La": {"Vzz_1e21_V_per_m2": -2.33, "asymmetry": 0.1, "isotope": "139La", "quadrupole_coupling_size_MHz": 11.6, "highest_NQR_line_MHz": 2.48}, "Pd1": {"Vzz_1e21_V_per_m2": -8.27, "asymmetry": 0.0, "isotope": "105Pd", "quadrupole_coupling_size_MHz": 132, "highest_NQR_line_MHz": 39.6}, "Pd2": {"Vzz_1e21_V_per_m2": 14.1, "asymmetry": 0.0, "isotope": "105Pd", "quadrupole_coupling_size_MHz": 225, "highest_NQR_line_MHz": 67.5}, "Au": {"Vzz_1e21_V_per_m2": 14.6, "asymmetry": 0.89, "Vzz_axis": "along c", "isotope": "197Au", "quadrupole_coupling_size_MHz": 193, "highest_NQR_line_MHz": 109}}}, "ground_state": {"method": "r²SCAN", "program": "our DFT code", "energy_above_hull_meV_per_atom": 0, "magnetic_order": "none"}, "notes_on_the_results": {"notes": ["By Löwdin's projections in our DFT code, Au's d orbitals hold 9.65 electrons, and dxy + dx²−y² − (dxz + dyz)/2 − dz² is 0.00, with z along the axis of Vzz. These counts move charge from anions to cations, so they compare only between sites with like neighbours, and to about 0.03 electron. A positive imbalance makes Vzz more positive, but uneven p orbitals, which aren't counted, often outweigh it.", "The gradient at Pd1 and Pd2 is what is left of large parts that cancel. In our repeats of gradients over 0.3 × 10²¹ V/m² that passed our other checks, our DFT code's and VASP's sizes differed by over a quarter at 3 of 36 sites of Pd.", "The gradient at Au is less sure than the known error says. Those of linear gold(I) were 11 to 38% too small, and those of square-planar gold(III) up to 1.9 mm/s off, most of all where the measured one is near zero.", "At La, Pd1 and Pd2, a coarser mesh of k-points may change the gradient by up to a quarter, or by 0.04 × 10²¹ V/m² where it is small.", "Where the asymmetry is near 1, Vzz's sign and axis say little.", "The remaining notes are on the crystal's structure and ground state.", "Learned potentials relaxed some other structures of this formula and put them higher, and DFT didn't calculate them, so one may still be lower."]}, "run_times": {"this_property": ["Our DFT code, r²SCAN single point with electric field gradients (9 atoms, 2,541 k-points): 2.2 min on 4 vCPUs (Intel Xeon).", "Our DFT code, r²SCAN single point with electric field gradients on a coarser k-mesh as a check (9 atoms, 1,088 k-points): 53 s on 4 vCPUs (Intel Xeon).", "Our DFT code, r²SCAN single point (9 atoms, 637 k-points): 54 s on 4 vCPUs (AMD EPYC).", "Together these used 16 vCPU-minutes."]}}